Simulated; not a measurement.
{"formula": "MgCrB4", "space_group": "Immm", "property": "altermagnetism and spin splitting", "method": {"name": "r²SCAN", "program": "dft", "known_error": "Its classing of a given order agreed with a second analysis for all 137 antiferromagnets in our tests, so it is as sure as the calculated order and structure."}, "notes": ["The remaining notes are on the crystal's structure and ground state.", "r²SCAN puts the magnetic metals Cr, Fe and Co too low in energy beside many of their compounds, so one that has been made can seem unstable, most of all where that element is among its competing phases.", "r²SCAN can give a metal moments that are too large, or that the real one lacks, and can choose the wrong order."], "caution": "The crystal's structure or ground state is in some doubt; see the notes after the results.", "structure": {"cell": {"a": 3, "b": 5.21, "c": 6.526}, "sites": [["Mg", "2a", 0, 0, 0], ["Cr", "2c", 0.5, 0.5, 0], ["B", "8l", 0, 0.337, 0.2494]], "relaxed_in": "r²SCAN", "starting_structure": "a calculated one from the Open Quantum Materials Database"}, "values": {"is_altermagnet": false, "largest_spin_moment_within_a_sphere_μB": 2.0}, "ground_state": {"method": "r²SCAN", "program": "dft", "energy_above_hull_meV_per_atom": 29, "magnetic_order": "antiferromagnetic"}, "notes_on_the_results": {"notes": ["In the calculated order, spins are opposed in all of the Cr–Cr pairs at 3.00 Å. The real crystal's pattern can be another.", "It isn't an altermagnet, since a translation takes one spin's atoms to the other's, which makes the two spins' bands the same at every k-point. None of the orders that were searched is one.", "The remaining notes are on the crystal's structure and ground state.", "The crystal lies 29 meV per atom above another structure of this formula, one from OQMD in space group Pbam.", "A non-collinear magnetic order, of which none was calculated, is likely to be lower."]}}